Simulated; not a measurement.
{"formula": "Ce3Al", "space_group": "P6_3/mmc", "property": "relaxed structure and ground state", "method": {"name": "revPBE", "program": "dft", "in_general": "The crystal is relaxed with density functional theory in a plane-wave PAW code, using revPBE, a GGA functional, with spin. DFT starts from a learned potential's guess (PET-MAD or PET-OMat) where that lies near the starting structure, and from the starting structure too where the guess goes far. A few collinear magnetic orders are tried wherever a moment survives, and the relaxation keeps the starting symmetry unless such an order lowers it. All this is at 0 K, for perfectly ordered crystals, without zero-point energy, spin–orbit coupling, a Hubbard U or long-range dispersion forces."}, "notes": ["Ce's 4f electrons are in the valence. Functionals often place such levels poorly, and we haven't tested revPBE on them."], "caution": "Some of these results are doubtful; see the notes after them.", "structure": {"cell": {"a": 6.773, "c": 5.371}, "sites": [["Ce", "6h", 0.8147, 0.6294, 0.25], ["Al", "2c", "1/3", "2/3", 0.25]], "relaxed_in": "revPBE", "starting_structure": "a measured one from the Crystallography Open Database", "before_relaxation": {"space_group": "P6_3/mmc", "cell": {"a": 7.043, "c": 5.451}, "sites": [["Ce", "6h", 0.8238, 0.6476, 0.25], ["Al", "2c", "1/3", "2/3", 0.25]]}}, "values": {"volume_Å3_per_atom": 26.67, "density_g_per_cm3": 6.96, "formation_energy_eV_per_atom": -0.172, "band_gap_eV": 0.0, "magnetic_order": "ferromagnetic", "net_spin_moment_μB_per_formula_unit": 1.98, "largest_atomic_spin_moment_μB": 0.55}, "measured": ["Measured at an unlisted temperature: a = 7.043 Å and c = 5.451 Å (Havinga, Journal of the Less-Common Metals 41, 241, 1975; COD 1540060). The relaxed volume is 8.9% smaller. In the measured cell, the relaxed fractional coordinates put every atom within 0.12 Å of its measured place."], "notes_on_the_results": {"notes": ["Relaxed Ce₃Al: space group P6_3/mmc, 8 atoms in the primitive cell, 26.67 Å³ per atom, 6.96 g/cm³", "Neighbours: Ce has 8 Ce (2 at 3.01, 4 at 3.45 and 2 at 3.76 Å) and 4 Al (2 at 3.20 and 2 at 3.39 Å) [anticuboctahedron]. Al has 12 Ce (6 at 3.20 and 6 at 3.39 Å) [anticuboctahedron].", "DFT ends in this structure both from the starting structure and from a learned potential's guess.", "Formation energy: −0.172 eV per atom, from fcc Ce (space group Fm-3m) and fcc Al (space group Fm-3m).", "Magnetism: undecided, since the lowest states are too close to rank with confidence. One has opposed spins and no net moment, and the results here are for another, which is ferromagnetic, with a net moment of 1.98 μB per formula unit (μ₀M = 0.216 T). The moments within atomic spheres, whose radii are about 0.4 of each atom's shortest bond and so grow with it, are Ce 0.55 μB. DFT often gives a metal weak moments that the real one lacks, so these may not be real.", "This is the lowest state found from 14 collinear starts. On the structure relaxed from parallel spins, rougher runs with fewer k-points give the states these energies in meV per Ce, by the share of Ce–Ce pairs that are opposed: parallel, 0; none at 3.01 Å and half at 3.45 Å (0.4 μB on Ce), +1.7; 2/3 at 3.01 Å and none at 3.45 Å (0.4 μB on Ce), +4.4; none at 3.01 Å and 1/3 at 3.45 Å (0.4 μB on Ce), +4.8. With the full k-points, and relaxed only where that promised a gain, the best other state lies 2.0 meV per Ce higher. The list leaves out the state without moments, which lies at +7.1.", "Band gap (revPBE): none, so it is a metal. The density of states at the Fermi level, averaged over about 0.1 eV, is 3.50 per eV per atom. Its spin polarisation is 44%, in favour of the majority spin."]}, "run_times": {"this_calculation": ["revPBE single point, 30 runs: from 5 s (8 atoms, 189 k-points, light settings) to 5.9 min (8 atoms, 189 k-points, spin-polarised, light settings) on 4 vCPUs, summing to 41 min.", "revPBE single point, 21 runs (spin-polarised): from 18 s (16 atoms, 126 k-points, light settings) to 1.9 min (8 atoms, 189 k-points, light settings) on 16 vCPUs, summing to 15 min.", "revPBE relaxation, 3 runs (8 atoms): from 29 s (252 k-points, 7 steps) to 47 s (80 k-points, spin-polarised, 7 steps) on 4 vCPUs (AMD EPYC), summing to 1.8 min.", "revPBE relaxation, 2 runs (8 atoms, 252 k-points, spin-polarised): 19 s (4 steps) and 25 s (6 steps) on 16 vCPUs (AMD EPYC).", "revPBE single point, with its SCF unconverged, 4 runs (8 atoms, 189 k-points, spin-polarised, light settings): 4.2 to 10 min each on 4 vCPUs (Intel Xeon), summing to 31 min.", "revPBE single point with band energies (8 atoms, 640 k-points, bands at 106 k-points, spin-polarised): 35 s on 16 vCPUs (AMD EPYC).", "Together these used 9.2 vCPU-hours."]}}